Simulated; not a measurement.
{"formula": "Sr2ScTaO6", "space_group": "P2_1/c", "property": "relaxed structure and formation energy", "method": {"name": "r²SCAN", "program": "dft", "known_error": "On oxides and halides in our tests, it missed measured formation enthalpies by 0.07 eV per atom and volumes by 1% on average. Its competing phases and elements may have used any of our builds. Put on one zero, their energies agreed within 0.13 meV per atom in nine of ten, but about one magnetic run in fifty ended in another state."}, "notes": ["A learned potential took the relaxation's first steps, and DFT finished it. No distortion of lower symmetry was looked for, except any that an order of spins or orbitals brings, so the crystal may be unstable against one.", "The values with spin–orbit coupling rest on a further run, with no atom moved. All the others leave it out.", "The hull is built from a list of measured and predicted phases of these elements, in the same method. Most of those were relaxed by a learned potential and then loosely by DFT, which in a few left the potential's cell as it was.", "In our tests the cohesive energies of 22 transition metals missed by 0.4 eV per atom on average, and a compound carries its elements' errors in proportion.", "A label such as O1 counts that element's sites, in the structure's order.", "The formation energy is relative to fcc Sr (ferromagnetic in r²SCAN, unlike the real metal; the moments lower that metal by about 8 meV per Sr atom), hcp Sc (ferromagnetic in r²SCAN, unlike the real metal; the moments lower that metal by about 40 meV per Sc atom), bcc Ta and O₂ molecules.", "Our list of phases has no other structure of this formula, so none was compared.", "The relaxed crystal is itself among the listed phases, one from the Materials Project.", "In a wide-gap oxide of Ti, V, Nb, Ta, Mo or W, the gap in r²SCAN is typically 0 to 15% below the measured edge of absorption, by our tests."], "values": {"formation_energy_eV_per_atom": -3.503, "energy_above_hull_meV_per_atom": 0, "cohesive_energy_eV_per_atom": 6.76, "band_gap_eV": 4.03, "gap_is_direct": false, "least_direct_gap_eV": 4.05, "density_g_per_cm3": 6.3, "volume_Å3_per_atom": 13.1, "magnetic_order": "none", "formation_energy_with_spin_orbit_eV_per_atom": -3.501, "band_gap_with_spin_orbit_eV": 3.97, "least_direct_gap_with_spin_orbit_eV": 3.99, "dimensions_of_bonding": 3, "is_polar": false, "nearest_neighbours_Å": {"Ta–O": 1.99, "Sc–O": 2.1, "Sr–O": 2.54}, "neighbours": {"Sr": "12 O at 2.54 to 3.25 Å [distorted SrO₁₂ cuboctahedron]", "Sc": "6 O at 2.10 Å [ScO₆ octahedron]", "Ta": "6 O at 1.99 Å [TaO₆ octahedron]", "O1": "1 Ta at 1.99 Å, 1 Sc at 2.10 Å (Ta–O–Sc 160°) and 4 Sr (2 at 2.54 to 2.71 and 2 at 3.04 to 3.18 Å)", "O2": "1 Ta at 1.99 Å, 1 Sc at 2.10 Å (Ta–O–Sc 162°) and 3 Sr (1 at 2.57, 1 at 2.77 and 1 at 2.86 Å)", "O3": "1 Ta at 1.99 Å, 1 Sc at 2.10 Å (Ta–O–Sc 161°) and 3 Sr (1 at 2.57, 1 at 2.77 and 1 at 2.85 Å)"}, "shortest_distances_of_other_pairs_Å": {"Sr–Sc": 3.4, "Sr–Ta": 3.4}, "lowest_mixture_of_other_formulas": [{"formula": "Sr5Ta4O15", "space_group": "P-3c1", "share_of_atoms": 0.4, "formation_energy_eV_per_atom": -3.329, "structure_is_from": "the Materials Project"}, {"formula": "SrSc2O4", "space_group": "Pnma", "share_of_atoms": 0.35, "formation_energy_eV_per_atom": -3.647, "structure_is_from": "the Materials Project"}, {"formula": "Sr4Ta2O9", "space_group": "P2_1/c", "share_of_atoms": 0.25, "formation_energy_eV_per_atom": -3.276, "structure_is_from": "Alexandria"}], "energy_above_that_mixture_meV_per_atom": -76}, "structure": {"cell": {"a": 5.703, "b": 5.704, "c": 9.862, "beta": 125.28}, "sites": [["Sr", "4e", 0.2539, 0.0201, 0.7499], ["Sc", "2a", 0, 0, 0], ["Ta", "2d", 0.5, 0, 0.5], ["O", "4e", 0.197, 0.0098, 0.2569], ["O", "4e", 0.2619, 0.7173, 0.0309], ["O", "4e", 0.3153, 0.2299, 0.0316]], "relaxed_in": "r²SCAN", "before_relaxation": {"source": "a calculated one from the Materials Project", "space_group": "P2_1/c", "cell": {"a": 5.735, "b": 5.762, "c": 9.945, "beta": 125.2}, "sites": [["Sr", "4e", 0.2531, 0.0243, 0.7487], ["Sc", "2a", 0, 0, 0], ["Ta", "2d", 0.5, 0, 0.5], ["O", "4e", 0.1981, 0.0116, 0.2568], ["O", "4e", 0.2568, 0.713, 0.0301], ["O", "4e", 0.3186, 0.2268, 0.0315]]}}, "notes_on_the_results": {"notes": ["Through its 12 O, Sr shares faces with 6 Sr, 4 Sc and 4 Ta, and corners with 12 Sr. Through its 6 O, Sc shares faces with 8 Sr, and corners with 6 Ta. Through its 6 O, Ta shares faces with 8 Sr, and corners with 6 Sc.", "No moments survive from a start with parallel spins.", "The band gap is indirect, from the zone-boundary point k = (0.5, 0.5, −0.5) to Γ. The least direct gap lies at Γ. Here k is in the reciprocal axes of the conventional cell."]}, "run_times": {"relaxation_and_ground_state": ["r²SCAN single point, 3 runs (20 atoms): from 12 s (24 k-points) to 15 s (150 k-points) on 4 vCPUs, summing to 42 s.", "r²SCAN relaxation (20 atoms, 36 k-points, 5 steps): 8 s on 16 vCPUs (Intel Xeon).", "r²SCAN single point with band energies, 2 runs (20 atoms, 36 k-points): 21 s (bands at 43 k-points) and 29 s (bands at 96 k-points) on 4 vCPUs (Intel Xeon 6975P-C).", "r²SCAN+SOC single point with band energies (20 atoms, 24 k-points, bands at 12 k-points): 10 s on 16 vCPUs (AMD EPYC).", "Together these used 11 vCPU-minutes."]}}